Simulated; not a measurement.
{"formula": "Sr3VSi2O8", "space_group": "P-3m1", "property": "refractive index and optical absorption", "method": {"name": "r²SCAN+U by independent particles, moved to HSE06's gap, without excitons, local fields, phonons or spin–orbit coupling", "program": "dft", "known_error": "We have no test on magnets, and in our tests on 54 other crystals with direct gaps over 1.2 eV, it missed the refractive index measured below the gap by 3% on average."}, "notes": ["In a magnet one shift for all transitions is crude, and those within an ion's own shell, which colour many such crystals, are missing.", "The onsets share the error of HSE06's gap. In our tests on seven magnetic oxides of Ti or V, HSE06's gap was 0.9 to 2.2 eV wider than the measured one.", "The remaining notes are on the crystal's structure and ground state.", "In our tests on oxides, the gap in r²SCAN with a U missed measured ones by 0.5 eV on average, and was about as often too wide as too narrow.", "r²SCAN+U can choose the wrong magnetic order, or give one to a crystal that really has none."], "caution": "Some of these results are doubtful; see the notes after them.", "structure": {"cell": {"a": 5.474, "c": 6.98}, "sites": [["Sr", "1a", 0, 0, 0], ["Sr", "2d", "1/3", "2/3", 0.3424], ["V", "1b", 0, 0, 0.5], ["Si", "2d", "1/3", "2/3", 0.7832], ["O", "2d", "1/3", "2/3", 0.0112], ["O", "6i", 0.1741, 0.8259, 0.6914]], "relaxed_in": "r²SCAN+U (U = 1 eV on V)", "starting_structure": "a calculated one from the Alexandria database"}, "values": {"refractive_index_at_long_wavelengths": 1.79, "electronic_permittivity": 3.19, "refractive_index_at_589_nm": 1.81, "refractive_index_at_589_nm_by_polarisation": {"across c": 1.8, "along c": 1.83}, "birefringence_at_long_wavelengths": 0.028, "birefringence_at_589_nm": 0.029, "abbe_number": 49, "onset_of_direct_absorption_at_1_per_μm_eV": 4.59, "onset_above_band_gap_eV": 1.06, "onset_of_direct_absorption_at_10_per_μm_eV": 7.32, "direct_absorption_at_589_nm_per_μm": 0, "efficiency_of_an_ideal_solar_cell_0.5_μm_thick_by_direct_absorption_percent": 0.0}, "ground_state": {"method": "r²SCAN+U", "program": "dft", "energy_above_hull_meV_per_atom": 4, "magnetic_order": "antiferromagnetic"}, "notes_on_the_results": {"notes": ["Every transition is moved up by 0.73 eV, which makes the least direct gap 3.75 eV, as in HSE06. The band gap in HSE06 is 3.53 eV, and without phonons nothing is absorbed between the two.", "The transition across r²SCAN+U's least direct gap is forbidden or nearly so: its Kane energy 2|p|²/m is under 0.01 eV. The first transition at that point whose mean Kane energy is 1 eV or more lies 2.77 eV higher.", "Direct absorption that is under 1 per μm, but can still matter in a thick piece, begins at the least direct gap of 3.75 eV.", "The polarisations' onsets lie close together: their spread, from where one reaches 1 per μm to where all do, is 0.05 eV.", "Up to 11 eV, the mean ε₂, smoothed, has peaks of 0.47 at 5.8 eV and 4.6 at 10.0 eV.", "The order of its spins splits polarisations that the given structure makes alike, so the spread of the onsets is unsure, and the birefringence may owe something to that order."]}, "run_times": {"this_property": ["HSE06 single point with band energies (28 atoms, 18 k-points, bands at 6 k-points, spin-polarised): 52 s on 16 vCPUs (AMD EPYC).", "r²SCAN+U single point with independent-particle optics, 2 runs (28 atoms, 144 k-points, spin-polarised): 40 s (1 k-point for the optics, 83 empty bands) and 29 min (120 empty bands) on 16 vCPUs (AMD EPYC).", "Together these used 8.1 vCPU-hours."]}}